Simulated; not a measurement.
{"formula": "La3Fe2Si4", "space_group": "C2/m", "property": "plasma frequency and Fermi velocity", "method": {"name": "r²SCAN", "program": "The DFT code and BoltzTraP2 26.3.1", "known_error": "In our tests on 28 metals, its plasma frequencies missed the measured ones by 13% in the median and were mostly too high, most of all in the magnets Fe and FeSn, at 1.7 and 2.6 times the measured."}, "notes": ["BoltzTraP2 interpolated the bands from 3178 irreducible k-points. The sums over the Fermi surface are at 300 K, without spin–orbit coupling. The plasma frequency is Drude's, unscreened. All electrons are taken to have one mean free path λ, which isn't calculated. Correlations that make electrons heavier are left out.", "These are the figures of the magnetic order that is given, and can change much with that order.", "The remaining notes are on the crystal's structure and ground state.", "r²SCAN puts the magnetic metals Cr, Fe and Co too low in energy beside many of their compounds, so one that has been made can seem unstable, most of all where that element is among its competing phases.", "r²SCAN can give a metal moments that are too large, or that the real one lacks, and can choose the wrong order."], "structure": {"cell": {"a": 11.708, "b": 4.122, "c": 8.369, "beta": 109.48}, "sites": [["La", "2a", 0, 0, 0], ["La", "4i", 0.3915, 0, 0.3173], ["Fe", "4i", 0.2971, 0, 0.6471], ["Si", "4i", 0.1224, 0, 0.399], ["Si", "4i", 0.2774, 0, 0.9288]], "relaxed_in": "r²SCAN", "starting_structure": "a guess, made by putting other elements into a structure that a learned potential had relaxed, and scaling its cell"}, "values": {"plasma_frequency_eV": 1.82, "rms_fermi_velocity_1e5_m_per_s": 2.57, "resistivity_times_mean_free_path_1e-16_ohm_m2": 41.1, "lowest_plasma_frequency_eV": 1.19, "highest_plasma_frequency_eV": 2.55, "resistivity_times_mean_free_path_along_best_axis_1e-16_ohm_m2": 21.7, "resistivity_times_mean_free_path_along_worst_axis_1e-16_ohm_m2": 82.3}, "ground_state": {"method": "r²SCAN", "program": "dft", "energy_above_hull_meV_per_atom": 78, "magnetic_order": "antiferromagnetic"}, "notes_on_the_results": {"notes": ["The plasma frequency is 2.55 eV along b, 1.39 at 3° from [10−1] and 1.19 at 16° from [101], with a root mean square of 1.82. On their own k-mesh, these sums have 0.40 states per eV and atom at the Fermi level.", "The resistivity times λ is 21.7 × 10⁻¹⁶ Ω m² along b, 67.9 at 6° from [10−1] and 82.3 at 14° from [101], with a harmonic mean of 41.1."]}, "run_times": {"this_property": ["r²SCAN single point with band energies, 16 runs (18 atoms, 288 k-points, spin-polarised): from 75 s (bands at 63 k-points) to 2.2 min (bands at 416 k-points) on 16 vCPUs (AMD EPYC), summing to 29 min.", "BoltzTraP2, band interpolation and Boltzmann transport, 4 runs (18 atoms, 16 bands): from 5 s (63 irreducible k-points) to 12 s (1,133 irreducible k-points) on 4 vCPUs (AMD EPYC), summing to 28 s.", "BoltzTraP2, band interpolation and Boltzmann transport (18 atoms, 16 bands, 3,178 irreducible k-points): 26 s on 32 vCPUs (AMD EPYC).", "Together these used 8.1 vCPU-hours."]}}